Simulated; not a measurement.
{"formula": "Ru3PtAl4", "space_group": "R-3m", "property": "optical response and colour of a metal", "method": {"name": "r²SCAN", "program": "dft", "known_error": "In our tests on 21 metals, its reflectance near 633 nm missed the measured one by 4 percentage points in the median, but by 19 to 28 in copper, TiN and AuAl₂, and in an earlier test by 38 in VN."}, "notes": ["The spectrum is that of independent particles, without local fields or spin–orbit coupling. The free electrons' damping isn't calculated, but taken as 0.1 eV. The transitions between bands are smeared by 0.1 eV, and their lifetimes, which would smooth peaks and dips, are left out.", "A reflectance is a flat surface's at normal incidence, and the colour is that of its mirror reflection in daylight. They and ε are means over polarisations. The film is free-standing and has that mean ε, and the sunlight is AM1.5G. The sphere is far smaller than the wavelength, and a value for a range is a mean over photon energy. The dip is the lowest clear local minimum from 390 to 750 nm, and its place is only rough.", "The lowest plasmon is taken as the first energy at which ε₁ rises through zero with an ε₂ under 2, or under 5 if that zero is sharp. The strongest peak of energy loss can lie far higher. Over 8 eV ε₁ often grazes zero, so the plasmon can be many eV wide, and another zero could have counted. Its energy hasn't been tested against measurement."], "caution": "The crystal's structure or ground state is in some doubt; see the notes after the results.", "values": {"unscreened_plasma_energy_of_free_electrons_eV": 5.82, "least_unscreened_plasma_energy_over_polarisations_eV": 5.29, "polarisation_of_plasmon_and_onset": "across c", "lowest_plasmon_eV": 19.63, "interband_onset_eV": null, "reflectance_percent": {"450 nm": 43, "550 nm": 39, "633 nm": 34, "650 nm": 33}, "permittivity_at_633_nm": {"ε1": 4.8, "ε2": 8.7}, "dip_in_reflectance": {"wavelength_nm": 690, "reflectance_percent": 31}, "interband_ε2": {"0.5 eV": 48, "0.75 eV": 24, "1 eV": 10, "1.25 eV": 5.4, "1.5 eV": 4.7, "2 eV": 8.7, "3 eV": 11, "5 eV": 6.9}, "colour_CIELAB": {"L*": 68, "a*": -4, "b*": -5, "C*": 6}, "sunlight_absorbed_by_an_opaque_piece_percent": 44, "daylight_through_a_10_nm_film_percent": 37, "width_of_hyperbolic_range_eV": 0.0, "absorption_of_a_small_sphere_in_water_um2_per_um3": {"400 to 700 nm": 16, "700 to 1350 nm": 12}, "mean_interband_ε2_from_800_to_2500_nm": 16}, "structure": {"cell": {"a": 4.227, "c": 20.742}, "sites": [["Ru", "3a", 0, 0, 0], ["Ru", "6c", 0, 0, 0.2474], ["Pt", "3b", 0, 0, 0.5], ["Al", "6c", 0, 0, 0.1218], ["Al", "6c", 0, 0, 0.3719]], "relaxed_in": "r²SCAN", "starting_structure": "a guess, made by putting other elements into another crystal's structure, and relaxing or resizing it with learned potentials"}, "ground_state": {"method": "r²SCAN", "program": "dft", "energy_above_hull_meV_per_atom": 0, "magnetic_order": "none"}, "notes_on_the_results": {"notes": ["The free electrons' plasma energy is 5.82 eV (6.1 across c and 5.3 along c). The plasmon is given for light polarised across c, where the crystal conducts best. That polarisation's ε₁ first rises through zero at 1.71 eV, but with an ε₂ of 6.0 that is too damped to count as a plasmon. The lowest zero that is sharp, or has little loss, is the plasmon at 19.63 eV.", "Up to 8 eV, the mean ε₂ of the transitions between bands has a local peak of 13 at 2.6 eV. For light polarised across c, the ε₂ of the transitions between bands is already over 1 at 0.3 eV, the lowest energy that is looked at, so no onset is given. A clear window, in which it stays under 1 just above the plasmon, is looked for only where the plasmon lies under 5 eV.", "At 633 nm, depending on the polarisation, it reflects 32% across c and 36% along c, a contrast of 4 points.", "Between 0.5 and 5 eV, a small sphere of it in water absorbs with its most prominent peak at 1.57 eV, where its cross-section for each volume is 29 μm² per μm³ and ε is −3.6 + 5.6i for the polarisation that absorbs most. By 5 eV that cross-section has risen further, to 52. The sphere's plasmon needs ε₁ near −3.5 and a small ε₂.", "From 1.65 eV to 1.70 eV, ε₁ is negative for one polarisation and positive for another. But to count as hyperbolic it has to be larger in size than ε₂ in both, and no such range is 0.05 eV wide. Within that stretch it comes nearest at 1.67 eV, where ε is −0.91 + 5.8i across c and 0.84 + 6.5i along c.", "The remaining notes are on the crystal's structure and ground state.", "Learned potentials relaxed some other structures of this formula and put them higher, and DFT didn't calculate them, so one may still be lower."]}, "run_times": {"this_property": ["r²SCAN single point with independent-particle optics (8 atoms, 500 k-points, 94 bands, k·p interpolation between the k-points): 61 s on 4 vCPUs (AMD EPYC)."]}}